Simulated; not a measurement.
{"property": "adsorption energy", "adsorbate": "HNEt2", "adsorbate_name": "diethylamine", "adsorbate_formula": "C4H11N", "surface": "a free monolayer of MoS₂", "series": ["Adsorption of the secondary amines on a free monolayer of MoS₂, changing the alkyl groups"], "definition": "The energy of the slab with one adsorbate, less those of the relaxed clean slab and the free adsorbate, so that a negative one means binding. It has no zero-point, thermal or spin–orbit term.", "method": "Plane-wave PAW DFT, with a dipole correction and Gaussian smearing of 0.01 eV, extrapolated to none. r²SCAN+rVV10 relaxed the slabs at a cutoff of 570 eV with a shifted 2×2 mesh. rev-vdW-DF2, RPBE-D3, HSE06-D3 and ωB97M-V are self-consistent single points on those structures, at 510 eV (570 for ωB97M-V). D3 is the dftd3 library's, with zero damping for RPBE and Becke–Johnson damping for HSE06. The free adsorbate is in a box, at Γ, relaxed from a conformer that the learned potential OrbMol chose. The DFT code's cutoffs are the middle of a smooth edge, and its single points have its search for lower electronic states. The slab's runs have no spin, and that with the adsorbate was tested for a magnetic state.", "slab": "The sheet has the bulk crystal's lattice, and one atom is held so that it can't drift. Its cell has 32 S and 16 Mo, and one adsorbate on one side, which is 0.72 per nm².", "search": "The learned potential PET-MAD with D3 and another learned potential proposed poses from 240 starts and 48 further moves. DFT took a few steps in 10 trials, and went on to relax 4. The search was for the whole molecule, and didn't look for its reactions, whose products may lie much lower. Starts were put in contact, so a barrier may lie between the gas and a structure here.", "known_errors": "Against 9 measured energies of hydrocarbons, N₂ and CO on graphite or graphene, r²SCAN+rVV10 passed our check. It missed them by 0.01 eV on average (3% of their mean), and changes between like cases by 0.02 eV (7%). The other methods' errors in the energies were 6% in rev-vdW-DF2 and 6% in RPBE-D3. No other layered crystal was checked, so this case counts as unchecked. In 76 adsorptions of molecules on silicon and, less often, its oxide and nitride, mostly weak ones, the mean differences from our values corrected to CCSD(T) were 8% (0.05 eV) for r²SCAN+rVV10, 10% for rev-vdW-DF2, 12% for ωB97M-V, 15% for RPBE-D3 and 17% for HSE06-D3. In 70 random cases, two searches that were at least as thorough as this one differed by over 0.05 eV in five (by up to 1.2 eV, or about 50%), and in a sixth only one of them found a minimum with the molecule whole. So a lower structure is missed in a few per cent or more. In 25 cases, 1.3 to 2 times the area moved the energy by 0.02 eV on average (1%), and 0.19 at most. In 27 cases on nine crystalline faces, a slab half as thick again moved it by 0.01 eV on average (1%) and 0.08 at most, but on rutile TiO₂(110) the thickness moved it by up to 0.3 eV (12%).", "adsorption_energy_eV": {"r²SCAN+rVV10": -0.45, "rev-vdW-DF2": -0.44, "RPBE-D3": -0.49, "HSE06-D3": -0.59, "ωB97M-V": -0.52}, "agreement": "The 5 functionals agree on the sign. They span 0.15 eV, or 33% of r²SCAN+rVV10's value.", "in_r²SCAN+rVV10": {"geometry": {"about": "A bond here is a distance within 0.4 Å of the sum of two covalent radii, or 0.3 Å with H.", "binding": "No atom of it is within bonding distance of the surface, and it has no ordinary hydrogen bond.", "pair_that_comes_nearest_to_a_bond_ang": {"adsorbate H to surface S": 2.86}, "height_of_its_lowest_C_over_the_outermost_S_ang": 3.37, "largest_move_in_the_slab_but_for_H_ang": {"Mo": 0.01}, "shortest_distance_to_its_periodic_images_ang": 5.98}, "parts_of_the_energy_eV": {"straining_the_slab": 0.0, "straining_the_adsorbate": 0.0, "between_its_periodic_images_without_the_slab": 0.0, "joining_the_two_in_those_shapes": -0.45}, "rVV10's_term_within_the_whole_eV": -0.32, "bader_charges_e": {"net_on_the_adsorbate's_atoms": 0.02}, "dipole_of_the_free_adsorbate_debye": 0.85, "shift_of_the_vacuum_level_on_adsorption_eV": 0.08, "structure": {"about": "In Å, from the slab's nearest atom, with z along the outward normal.", "cell_ang": [[12.693, 0.0, 0.0], [-6.346, 10.992, 0.0], [0.0, 0.0, 24.0]], "adsorbate": ["C -0.51 2.60 3.45", "C -0.68 1.10 3.38", "N 0.60 0.42 3.45", "C 0.51 -1.03 3.40", "C 1.88 -1.66 3.47", "H -0.02 2.89 4.38", "H 0.10 2.96 2.62", "H -1.47 3.11 3.39", "H -1.28 0.75 4.23", "H -1.25 0.82 2.47", "H 1.20 0.75 2.70", "H -0.03 -1.38 2.50", "H -0.09 -1.34 4.26", "H 1.81 -2.75 3.43", "H 2.50 -1.34 2.63", "H 2.39 -1.37 4.39"], "nearest_atoms_of_the_slab": ["S 0.00 0.00 0.00", "S 1.58 2.74 0.01", "S 3.17 0.00 0.01", "S 1.58 -2.75 0.01", "S -1.59 2.74 0.01", "S -3.17 0.00 0.01", "S -1.59 -2.75 0.01", "S 0.00 5.49 0.01", "S 4.76 -2.75 0.01", "Mo -1.59 0.91 -1.55"]}}, "orbital_levels_from_the_vacuum_eV": {"about": "A thin slab's edges differ from a thick crystal's, and may be those of either face. An empty level within 1.2 eV of the vacuum is left out.", "r²SCAN+rVV10": {"clean_slab_over_the_whole_zone": {"highest_filled": -6.16, "lowest_empty": -4.4}, "free_adsorbate": {"highest_filled": -5.28}, "clean_slab_on_the_mesh": {"highest_filled": -6.19, "lowest_empty": -4.34}, "with_the_adsorbate_on_the_mesh": {"highest_filled": -5.45, "lowest_empty": -4.41, "shares_of_those_on_the_adsorbate": [0.97, 0.0]}}, "HSE06": {"clean_slab_over_the_whole_zone": {"highest_filled": -6.38, "lowest_empty": -4.23}, "free_adsorbate": {"highest_filled": -6.04}, "clean_slab_on_the_mesh": {"highest_filled": -6.44, "lowest_empty": -4.16}, "with_the_adsorbate_on_the_mesh": {"highest_filled": -6.11, "lowest_empty": -4.29, "shares_of_those_on_the_adsorbate": [0.97, 0.0]}}}, "runs_below": "They are those on the slab with its adsorbate, and any that ran out of memory. The references' had like inputs, and are left out with their warnings. The first steps were stopped after six on purpose, which the DFT code can call a failure.", "run_times": ["relaxations with a learned potential, and not DFT (64 atoms): 25 s on one shared H100.", "search for poses with the learned potential PET-MAD-S 1.6.0 and D3 (64 atoms): 751 s on 16 vCPUs (AMD EPYC).", "r²SCAN+rVV10 first steps from several poses in the DFT code, 3 runs (64 atoms): 304 to 1,112 s each on 8 vCPUs (AMD EPYC, Intel Xeon).", "r²SCAN+rVV10 relaxation, 4 runs (64 atoms): 42 to 694 s each on 8 vCPUs (AMD EPYC, Intel Xeon).", "r²SCAN+rVV10 single point, 2 runs (64 atoms): 570 to 677 s each on 8 vCPUs (AMD EPYC).", "rev-vdW-DF2 and RPBE single points (64 atoms): 55 s on 8 vCPUs (AMD EPYC).", "HSE06 single point (64 atoms): 1,365 s on 8 vCPUs (Intel Xeon).", "run in the DFT code that needed more memory: 1,721 s on 8 vCPUs (Intel Xeon).", "ωB97M-V single point (64 atoms): 2,033 s on 16 vCPUs (Intel Xeon)."]}